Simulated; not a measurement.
{"formula": "Sr2IrIn", "space_group": "Amm2", "property": "relaxed structure and formation energy", "method": {"name": "r²SCAN", "program": "our DFT code", "known_error": "On alloys and other crystals with few anions or none in our tests, it missed measured formation enthalpies by 0.05 eV per atom and volumes by 1.5% on average. Its competing phases and elements may have used any of our builds. Put on one zero, their energies agreed within 0.13 meV per atom in nine of ten, but about one magnetic run in fifty ended in another state."}, "notes": ["A learned potential took the relaxation's first steps, and DFT finished it. No distortion of lower symmetry was looked for, except any that an order of spins or orbitals brings, so the crystal may be unstable against one.", "The values with spin–orbit coupling rest on a further run, with no atom moved. All the others leave it out. In our tests on six compounds, our DFT code and VASP differed by 0.01 eV per atom on average in the coupling's effect on the formation energy.", "The hull is built from a list of measured and predicted phases of these elements, in the same method. Most of those were relaxed by a learned potential and then loosely by DFT, which in a few left the potential's cell as it was.", "In our tests the cohesive energies of 22 transition metals missed by 0.4 eV per atom on average, and a compound carries its elements' errors in proportion.", "The states at the Fermi level are averaged over about 0.1 eV.", "A label such as Sr1 counts that element's sites, in the structure's order.", "The formation energy is relative to fcc Sr (ferromagnetic in r²SCAN, unlike the real metal; the moments lower that metal by about 8 meV per Sr atom), fcc Ir and tetragonal In.", "Our list of phases has no other structure of this formula, so none was compared."], "structure": {"cell": {"a": 4.532, "b": 4.672, "c": 11.584}, "sites": [["Sr", "2a", 0, 0, 0], ["Sr", "2b", 0.5, 0, 0.2844], ["Ir", "2a", 0, 0, 0.703], ["In", "2b", 0.5, 0, 0.5851]], "relaxed_in": "r²SCAN", "before_relaxation": {"source": "a calculated one from the Alexandria database", "space_group": "Amm2", "cell": {"a": 4.546, "b": 4.673, "c": 11.645}, "sites": [["Sr", "2a", 0, 0, 0], ["Sr", "2b", 0.5, 0, 0.2854], ["Ir", "2a", 0, 0, 0.706], ["In", "2b", 0.5, 0, 0.5846]]}}, "values": {"formation_energy_eV_per_atom": -0.331, "energy_above_hull_meV_per_atom": 132, "cohesive_energy_eV_per_atom": 3.61, "band_gap_eV": 0.0, "states_at_fermi_level_per_eV_per_atom": 0.47, "unenhanced_sommerfeld_coefficient_mJ_per_K2_per_mol_of_atoms": 1.12, "density_g_per_cm3": 6.53, "volume_Å3_per_atom": 30.66, "magnetic_order": "none", "formation_energy_with_spin_orbit_eV_per_atom": -0.318, "band_gap_with_spin_orbit_eV": 0.0, "states_at_fermi_level_with_spin_orbit_per_eV_per_atom": 0.49, "dimensions_of_bonding": 3, "is_polar": true, "nearest_neighbours_Å": {"Ir–In": 2.65, "Sr–In": 3.28, "Sr–Ir": 3.31}, "neighbours": {"Sr1": "3 Ir (2 at 3.31 and 1 at 3.44 Å), 4 In at 3.40 Å and 6 Sr (2 at 4.00 and 4 at 4.10 Å)", "Sr2": "3 In (2 at 3.28 and 1 at 3.48 Å), 4 Ir at 3.39 Å and 6 Sr (2 at 4.00 and 4 at 4.10 Å)", "Ir": "2 In at 2.65 Å (118° apart) and 7 Sr (2 at 3.31, 4 at 3.39 and 1 at 3.44 Å)", "In": "2 Ir at 2.65 Å (118° apart) and 7 Sr (2 at 3.28, 4 at 3.40 and 1 at 3.48 Å)"}, "lowest_mixture_of_other_formulas": [{"formula": "SrIn", "space_group": "Fdd2", "share_of_atoms": 0.5, "formation_energy_eV_per_atom": -0.564, "structure_is_from": "the Materials Project"}, {"formula": "SrIr", "space_group": "P6_3/mmc", "share_of_atoms": 0.5, "formation_energy_eV_per_atom": -0.361, "structure_is_by_analogy": true}], "energy_above_that_mixture_meV_per_atom": 132}, "notes_on_the_results": {"notes": ["No lower state came from starting with parallel or opposed spins."]}, "run_times": {"relaxation_and_ground_state": ["The learned potential PET-MAD, first guess at the structure, which DFT may not use (4 atoms): 10 s on 4 vCPUs (AMD EPYC).", "Our DFT code, r²SCAN single point, 8 runs: from 8 s (4 atoms, 72 k-points, spin-polarised) to 20 s (8 atoms, 128 k-points, spin-polarised, light settings) on 4 vCPUs, summing to 1.7 min.", "Our DFT code, r²SCAN relaxation (4 atoms, 336 k-points, 5 steps): 23 s on 4 vCPUs (AMD EPYC).", "Our DFT code, r²SCAN relaxation (4 atoms, 1,600 k-points, 6 steps): 19 s on 16 vCPUs (AMD EPYC).", "Our DFT code, r²SCAN single point with band energies (4 atoms, 420 k-points, bands at 268 k-points): 18 s on 4 vCPUs (AMD EPYC).", "Our DFT code, r²SCAN single point with density of states (4 atoms, 1,296 k-points): 21 s on 4 vCPUs (AMD EPYC).", "Our DFT code, r²SCAN+SOC single point with density of states (4 atoms, 1,296 k-points): 40 s on 16 vCPUs (AMD EPYC).", "Together these used 27 vCPU-minutes."]}}